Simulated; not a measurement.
{"formula": "Al2GeSe", "space_group": "I-42d", "property": "point defect", "of": {"defect": "Ge on Al's site"}, "method": {"name": "HSE06 supercell at one k-point, with the atoms held where r²SCAN left them after a search in PBEsol, and corrected for its size", "program": "VASP 6.6.1, with our DFT code for the band gap and the permittivities, and pydefect 0.10.1 for the correction", "known_error": "This sort of defect wasn't checked systematically, but donors' levels deeper than 0.1 eV were 0.3 eV from measured ones on average, and anion vacancies' 0.5 eV."}, "notes": ["Charges from +1 to −1 were calculated, in a supercell of 48 atoms whose images lie 10.7 Å apart. There, at one mean-value k-point, away from Γ, VASP relaxed eleven defect structures with PBEsol, and then, with r²SCAN, the best at each charge that the defect held. A relaxation stops, often at its first step in the second functional, once it is predicted to gain under 4 meV more in the first or 8 meV in the second, and that gain is counted. One that runs out of steps may have up to 50 meV left. The size correction (after Kumagai and Oba) uses a static permittivity of 12.1 to 12.4 by axis.", "Only the nearest neighbours are listed, so longer bonds may be left out.", "The remaining notes are on the crystal's structure and ground state.", "The gap in r²SCAN is typically 20 to 30% too narrow, by our tests."], "caution": "Some of these results are doubtful; see the notes after them.", "values": {"host_band_gap_eV": 1.81, "stable_charges": [1, 0, -1], "transition_levels": [{"charges": "+1/0", "above_valence_band_eV": 1.36, "below_conduction_band_eV": 0.46}, {"charges": "0/-1", "above_valence_band_eV": 1.56, "below_conduction_band_eV": 0.25}]}, "structure": {"cell": {"a": 5.723, "c": 11.576}, "sites": [["Al", "8d", 0.2317, 0.25, 0.125], ["Ge", "4a", 0, 0, 0], ["Se", "4b", 0, 0, 0.5]], "relaxed_in": "r²SCAN", "starting_structure": "a calculated one from the Alexandria database"}, "ground_state": {"method": "r²SCAN", "program": "our DFT code", "energy_above_hull_meV_per_atom": 13, "magnetic_order": "none"}, "notes_on_the_results": {"notes": ["VASP then ran HSE06 on four of the defect's structures and on the perfect cell, with the atoms held. Those are the states that were stable in r²SCAN or might become so, and the hybrid hasn't tested any other charge. The valence-band top is the perfect cell's highest level, moved by r²SCAN's step from its k-point to the true top, and the gap of 1.8 eV is HSE06's by our DFT code.", "As the Fermi level rises through the gap, the defect's charge goes from +1 to 0, then −1. (+1/0) lies 1.36 eV above the valence-band top and 0.46 eV below the conduction-band bottom. (0/−1) lies 1.56 eV above the valence-band top and 0.25 eV below the conduction-band bottom.", "Counting from the valence-band top, the study from r²SCAN's energies, in the same gap, has (+1/0) at 1.13 eV; (0/−1) unsettled at 1.74 eV. That study's energy at a charge of 0 isn't plain r²SCAN's, whose self-interaction tends to spread a carrier. The trapped electron's energy is taken from its orbital, as calculated in the same structure without that carrier. Not all of that study's levels are settled.", "At a charge of +1, it has 2 Ge at 2.44 Å and 2 Se at 2.59 Å, where Al had 2 Ge at 2.43 Å and 2 Se at 2.55 Å. At a charge of 0, with one unpaired electron and 39% of the atoms' spin on one Ge, it has 2 Ge at 2.47 Å and 2 Se at 2.71 Å, where Al had 2 Ge at 2.43 Å and 2 Se at 2.55 Å. At a charge of −1, it has 2 Ge at 2.55 Å and 2 Se at 2.75 Å, where Al had 2 Ge at 2.43 Å and 2 Se at 2.55 Å, and lies 0.5 Å off the site.", "With self-interaction taken out, the study in r²SCAN traps an electron 0.68 eV from the conduction-band bottom, at a charge of 0. Methods can differ by half an eV or more on such a carrier, even on one structure.", "The charge 0 is stable by only 0.10 eV, which is within this method's error, so it may not be stable at all."]}, "run_times": {"this_property": ["Our DFT code, r²SCAN single point (8 atoms, 75 k-points): 6 s on 4 vCPUs (AMD EPYC).", "Our DFT code, HSE06 single point with band energies (8 atoms, 75 k-points, bands at 6 k-points): 67 s on 16 vCPUs (AMD EPYC).", "Our DFT code, r²SCAN single point with band energies (8 atoms, 5×5×5 k-mesh, bands at 4 k-points): 7 s on 4 vCPUs (AMD EPYC).", "Our DFT code, r²SCAN DFPT Γ-point phonons, permittivity and Born charges with their ground state (8 atoms, 75 k-points, further k-points of its own for the field's response): 32 s on 16 vCPUs (AMD EPYC).", "pydefect, finite-size charge corrections, 18 runs: 2 to 3 s each on 4 vCPUs, summing to 39 s.", "Its runs, timed or not, include those on the perfect crystal, and the semilocal search for the defect's structures."]}}